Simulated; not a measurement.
{"formula": "CaMnO3", "space_group": "P6_322", "property": "magnetocrystalline anisotropy and orbital moments", "method": {"name": "r²SCAN with spin–orbit coupling, in the projected form, by second variation, without the spins' canting", "program": "dft", "known_error": "On insulators with first-row d³ or high-spin d⁵ ions in our tests, it missed the measured anisotropy by up to 0.35 meV per magnetic atom. On eight of those in the DFT code, second variation missed by up to 0.13 meV, which was half of that crystal's measured value, and gave the wrong sign for one with a tiny anisotropy. r²SCAN has no unique form for spins that can tilt. On 60 random magnets with small cells, in the DFT code but with older PAW data and coarser k-meshes, the spin–orbit part in its multicollinear form, which we trust less, differed from the projected form's by a median of 21%, and had the other sign for 6."}, "notes": ["These values belong to the calculated collinear order, which may well not be the real one, and another order would have others.", "Spin–orbit coupling is added to the collinear state by second variation. In r²SCAN the spin moments within atomic spheres are Mn ±2.44 μB. This calculation leaves out the U, so its moments and gap differ from the ground state's. Without spin–orbit coupling, and on a rough k-mesh, the gap is about 2.9 eV.", "The anisotropy is for 0 K, and includes the dipolar energy. We haven't tested the orbital moments against measurements.", "The remaining notes are on the crystal's structure and ground state.", "In our tests on oxides, the gap in r²SCAN with a U missed measured ones by 0.5 eV on average, and was about as often too wide as too narrow.", "r²SCAN+U can choose the wrong magnetic order, or give one to a crystal that really has none."], "caution": "Some of these results are doubtful; see the notes after them.", "values": {"anisotropy_constant_MJ_per_m3": -0.39, "anisotropy_energy_meV_per_magnetic_atom": -0.15, "easy_plane_at_right_angles_to": "c", "direction_is_clear_of_the_known_error": false, "orbital_moments_μB": {"spins along c": {"Mn": -0.011}, "spins along a": {"Mn": -0.012}}}, "structure": {"cell": {"a": 5.448, "c": 4.911}, "sites": [["Ca", "2c", "1/3", "2/3", 0.25], ["Mn", "2b", 0, 0, 0.25], ["O", "6g", 0.7329, 0, 0]], "relaxed_in": "r²SCAN+U (U = 1.7 eV on Mn)", "starting_structure": "a calculated one from the Alexandria database"}, "ground_state": {"method": "r²SCAN+U", "program": "dft", "energy_above_hull_meV_per_atom": 25, "magnetic_order": "antiferromagnetic"}, "notes_on_the_results": {"notes": ["In the calculated order, spins are opposed in all of the Mn–Mn pairs at 2.46 Å. The real crystal's pattern can be another.", "The spins come out lying in the plane at right angles to c. Along c they cost 0.153 meV per magnetic atom more, so K = −0.387 MJ/m³. In our tests on insulators semilocal functionals have missed by as much as this K, so which direction is easiest is in some doubt.", "In meV per magnetic atom, the energy along a less that along c is made of −0.083 from spin–orbit coupling in second variation and −0.070 from the dipolar fields between the atoms (without a sample's shape). Half the change in each element's spin–orbit energy is Ca +0.000, Mn −0.085, O +0.001. That splits what two elements cause together equally between them, and would add up to the first part if second order were exact.", "Orbital moments are means over a site's atoms, projected on orthogonalised (Löwdin) atomic orbitals, in second variation, and positive where parallel to the atom's spin.", "The dipolar part is summed over the spin density of the run without spin–orbit coupling. It leaves out each atom's field on itself, taking an atom to be all the points that lie nearest to it. With touching spheres as the atoms, it would be −0.077 meV per magnetic atom, in place of −0.070.", "In its projected form, r²SCAN sees the spin density only along the direction that is being tested, so a tilt of the spins away from that direction has no exchange field. Symmetry lets the spins cant when they lie along some of these directions. The projected form leaves out the energy of that canting, which can exceed the whole anisotropy, and reverse its sign. Second variation in the multicollinear form, which includes canting but can also give an ion a false anisotropy, above all one of spin ½, would make the whole energy along a less that along c −0.157 meV per magnetic atom, in place of −0.153.", "The finest k-mesh has 1,000 points, with a smearing of 0.05 eV. The directions are compared by their free energies at that smearing. The PAW data and the cutoff, of 594 eV, are the defaults of the DFT code.", "The remaining notes are on the crystal's structure and ground state.", "Another structure of this formula, one from the Materials Project in space group Pnma, lies 12 meV per atom below the crystal."]}, "run_times": {"this_property": ["r²SCAN single point (10 atoms, 5×5×5 k-mesh, spin-polarised): 11 s on 4 vCPUs (Intel Xeon).", "NumPy and SciPy, dipolar sum over the spin density: 5 s on 4 vCPUs (Intel Xeon).", "r²SCAN single point with force-theorem magnetic anisotropy, continued from the converged state, 2 runs (10 atoms, 5×5×5 k-mesh, 10×10×10 k-mesh for the non-self-consistent bands, spin-polarised): 1.7 to 1.9 min each on 4 vCPUs (Intel Xeon).", "Together these used 15 vCPU-minutes."]}}